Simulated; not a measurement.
{"formula": "La3Ga4Cl", "space_group": "I4/mcm", "property": "Seebeck coefficient against doping and temperature", "of": {"carriers": "electrons"}, "method": {"name": "Boltzmann equation at a constant relaxation time, on r²SCAN's bands with spin–orbit coupling", "program": "The DFT code and BoltzTraP2 26.3.1", "known_error": "In our tests on six undoped semimetals at 300 K, it had the wrong sign in four, and missed the measured coefficients by 9 to 177 μV/K. In later tests with the DFT code on ScAs and WSi₂, whose bands overlap by over 1 eV, it had the right signs, and missed their small coefficients by up to 7 μV/K. Our only test on a doped crystal whose bands overlap by over 0.1 eV in r²SCAN was Cu₃SbSe₄, which is really a semiconductor, and there it missed measured coefficients by up to 340 μV/K."}, "notes": ["Each mass is that of one parabolic band with as many electrons and the same conductivity or Seebeck coefficient. Those are of the electrons alone, and count the undoped crystal's own among them.", "The values without an axis are for grains of all orientations side by side.", "While one sign of carrier conducts, the coefficient depends on how the relaxation time changes with energy, and not on its length. The second set of values has scattering in proportion to the density of states, which in doped crystals missed measurements by more, nearly always falling short, and sometimes had the wrong sign. Among undoped semimetals it had the measured sign in CoSi, NbP, NbAs, TaAs and ScAs, but on r²SCAN's bands not in Fe₂VAl.", "Doping only moves the Fermi level in the static crystal's bands, which is crude at 10²¹ per cm³. Phonon drag and polarons are left out, and whether the crystal can be so doped or so heated isn't calculated."], "caution": "Some of these results are doubtful; see the notes after them.", "values": {"net_doping_per_cm3": [1e+18, 1e+19, 1e+20, 1e+21], "seebeck_coefficient_microvolt_per_K": {"300 K": [-4, -4, -3, 0], "600 K": [-2, -2, -1, 6], "900 K": [3, 3, 3, 10]}, "seebeck_coefficient_with_scattering_by_density_of_states_microvolt_per_K": {"300 K": [15, 15, 14, 11], "600 K": [21, 21, 22, 26], "900 K": [23, 23, 24, 31]}, "seebeck_coefficient_by_axis_microvolt_per_K": {"a": {"300 K": [6, 6, 6, 8], "600 K": [12, 12, 12, 18], "900 K": [19, 19, 19, 25]}, "c": {"300 K": [-18, -18, -18, -9], "600 K": [-22, -22, -22, -10], "900 K": [-22, -22, -21, -10]}}, "conductivity_over_relaxation_time_1e18_per_ohm_m_s": {"300 K": [140, 140, 140, 140], "600 K": [130, 130, 130, 130], "900 K": [130, 130, 130, 130]}, "conductivity_over_relaxation_time_by_axis_1e18_per_ohm_m_s": {"a": {"300 K": [120, 120, 120, 110], "600 K": [120, 120, 120, 110], "900 K": [120, 120, 120, 110]}, "c": {"300 K": [160, 160, 160, 190], "600 K": [160, 160, 160, 180], "900 K": [150, 150, 150, 160]}}, "undoped_seebeck_coefficient_microvolt_per_K": {"300 K": -4, "600 K": -2, "900 K": 3}, "undoped_seebeck_coefficient_with_scattering_by_density_of_states_microvolt_per_K": {"300 K": 15, "600 K": 21, "900 K": 23}, "undoped_seebeck_coefficient_by_axis_microvolt_per_K": {"a": {"300 K": 6, "600 K": 12, "900 K": 19}, "c": {"300 K": -18, "600 K": -22, "900 K": -22}}, "undoped_conductivity_over_relaxation_time_1e18_per_ohm_m_s": {"300 K": 140, "600 K": 130, "900 K": 130}, "undoped_conductivity_over_relaxation_time_by_axis_1e18_per_ohm_m_s": {"a": {"300 K": 120, "600 K": 120, "900 K": 120}, "c": {"300 K": 160, "600 K": 160, "900 K": 150}}, "undoped_carriers_of_each_sign_per_cm3": {"300 K": 9.8e+20, "600 K": 1.1e+21, "900 K": 1.2e+21}, "fermi_level_above_the_conduction_band_bottom_eV": {"300 K": [0.34, 0.34, 0.35, 0.42], "600 K": [0.34, 0.34, 0.34, 0.41], "900 K": [0.33, 0.33, 0.34, 0.41]}, "conductivity_mass_in_electron_masses": {"300 K": [0.4, 0.41, 0.42, 0.52], "600 K": [0.46, 0.46, 0.47, 0.58], "900 K": [0.54, 0.54, 0.55, 0.67]}, "seebeck_mass_in_electron_masses": {"300 K": [1.1, 1.1, 1.1, 0.87], "600 K": [1.0, 1.0, 0.99, 0.74], "900 K": [0.9, 0.9, 0.89, 0.72]}, "highest_power_factor_over_relaxation_time_1e10_W_per_m_K2_s": {"300 K": 0.18, "600 K": 0.043}, "doping_at_that_power_factor_per_cm3": {"300 K": 1e+17, "600 K": 1e+17}, "seebeck_coefficient_at_that_power_factor_microvolt_per_K": {"300 K": -4, "600 K": -2}, "overlap_of_these_bands_eV": 0.68}, "structure": {"cell": {"a": 8.197, "c": 11.419}, "sites": [["La", "4a", 0, 0, 0.25], ["La", "8h", 0.1606, 0.6606, 0], ["Ga", "16l", 0.1427, 0.6427, 0.2998], ["Cl", "4c", 0, 0, 0]], "relaxed_in": "r²SCAN", "starting_structure": "a measured one from the Crystallography Open Database"}, "ground_state": {"method": "r²SCAN", "program": "dft", "energy_above_hull_meV_per_atom": 0, "magnetic_order": "none"}, "notes_on_the_results": {"notes": ["The undoped crystal's own electrons and holes change the coefficient by 10 μV/K or more up to 10²¹ per cm³ at 300 K, up to 10²¹ at 600 K and up to 10²¹ at 900 K, and the second set's often at heavier doping and lower temperature too. Those values, of which some even have their sign reversed, hang on the overlap, and on giving electrons and holes the same relaxation time. r²SCAN can close a real gap. HSE06 gives these bands no gap.", "The bands have an overlap of 0.68 eV, against an overlap of 0.73 eV without spin–orbit coupling. A narrow gap or an overlap can change much with the method, and these results with it. r²SCAN puts empty f bands too low and filled ones too high, so these results would be unreliable if the narrow f bands of La lay near a band edge, which this calculation doesn't tell.", "Within 0.3 eV of their bottom, the conduction bands have minima at a point near k = (0.5, 0.49, 0.18) (4 valleys) and at a point near k = (0.36, 0, 0.17) (8 valleys, 0.13 eV higher). Here k is in the reciprocal axes of the conventional cell. Valleys with a barrier of under 15 meV between them count as one.", "BoltzTraP2 interpolated the bands from 604 k-points that symmetry leaves distinct, and misses further points in and around the overlap by about 7 meV.", "If the real crystal has a gap, even HSE06 may leave it too narrow or closed, since the structure was relaxed without one, which can move the bonds that set it.", "The undoped values hang on the overlap, and the coefficient above all on the assumption that electrons and holes have the same relaxation time. At 300 and 600 K the two sets disagree even in its sign, so the bands alone don't settle it.", "The highest power factor is sought among the dopings of 10¹⁷ to 10²¹ per cm³ that give the coefficient the carriers' own sign, and leave the Fermi level within 0.5 eV of the overlap. At 300 and 600 K it is still rising at one of those limits. At 900 K there is no such doping. At 300 and 600 K its coefficient is under 100 μV/K in size, so the carriers' own conduction of heat would leave a poor thermoelectric."]}, "run_times": {"this_property": ["r²SCAN+SOC single point with band energies, 6 runs (16 atoms, 5×5×5 k-mesh): from 67 s (bands at 18 k-points) to 2.8 min (bands at 124 k-points) on 16 vCPUs, summing to 12 min.", "BoltzTraP2, band interpolation and Boltzmann transport (16 atoms, 19 bands, 604 irreducible k-points): 15 s on 4 vCPUs (AMD EPYC).", "BoltzTraP2, band interpolation and search for valleys (16 atoms, 19 bands, 604 irreducible k-points): 10 s on 4 vCPUs (AMD EPYC).", "Together these used 3.3 vCPU-hours."]}}